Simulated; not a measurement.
{"formula": "PbFeO(BO3)", "space_group": "Pnma", "property": "the elastic constants, and the bulk, shear and Young's moduli, in a hybrid", "method": {"name": "small strains in a hybrid, starting from the crystal as relaxed in r²SCANh", "program": "dft", "run_in": "r²SCANh", "as_run": ["The DFT code strained the relaxed crystal in r²SCANh. Its stresses aren't corrected for its coarse k-mesh, since we make no such correction for a magnetic insulator."], "by_quantity": ["bulk modulus: r²SCANh, Hill's mean"], "in_general": "The crystal is strained slightly along each independent direction, in the hybrid that relaxed it and its own magnetic order. Each cell's atoms are relaxed on a coarse k-mesh, and r²SCAN's change of stress on a fine one corrects for that, except in a magnetic or correlated insulator, or where a strain nearly closes r²SCAN's gap. The moduli are Hill's means at 0 K. The DFT code relaxes the crystal and each strained cell's atoms, and gives the stresses. Our own scripts combine them and fit the constants."}, "notes": ["The DFT code strained the relaxed crystal in r²SCANh. Its stresses aren't corrected for its coarse k-mesh, since we make no such correction for a magnetic insulator."], "caution": "Some of these results are doubtful; see the notes after them.", "values": {"bulk_modulus_in_GPa": 74, "shear_modulus_in_GPa": 39, "Young's_modulus_in_GPa": 99}, "structure": {"cell": {"a": 7.103, "b": 5.972, "c": 8.297}, "sites": [["Pb", "4c", 0.0702, 0.25, 0.3573], ["Fe", "4a", 0, 0, 0], ["B", "4c", 0.2793, 0.25, 0.7667], ["O", "4c", 0.1797, 0.25, 0.9087], ["O", "4c", 0.3982, 0.25, 0.383], ["O", "8d", 0.1686, 0.5505, 0.196]], "relaxed_in": "r²SCANh", "starting_structure": "a measured one from the Crystallography Open Database"}, "notes_on_the_results": {"notes": ["Elastic constants in GPa (atoms relaxed under strains of about 1%, x along a and y in the plane of a and b): C₁₁ = 66.6, C₁₂ = 43.1, C₁₃ = 70.4, C₂₂ = 206, C₂₃ = 80.8, C₃₃ = 120, C₄₄ = 72.7, C₅₅ = 63.9, C₆₆ = 49.5.", "A polycrystal, by Hill's mean: bulk modulus 74.4 GPa, shear modulus 38.8 GPa, Young's modulus 99.1 GPa, Poisson's ratio 0.28. The crystal is so anisotropic that the mean is only a rough guide, since Reuss's and Voigt's bounds put the bulk modulus between 62.0 and 86.8 GPa and the shear modulus between 27.1 and 50.4 GPa."]}, "run_times": {"this_calculation": ["r²SCANh relaxation in a fixed cell for the elastic constants, 7 runs (28 atoms, 16 k-points, spin-polarised): from 75 s (4 steps) to 5.6 min (5 steps) on 16 vCPUs, summing to 16 min."]}}